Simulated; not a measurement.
{"formula": "ScZr2Rh", "space_group": "I4/mmm", "property": "Bader charges", "method": {"name": "r²SCAN, with Bader's analysis of the density", "program": "our DFT code", "known_error": "In our tests on over 100 crystals, our DFT code's and VASP's mean charges of an element differed by 0.01 e in the median, and by about 0.3 e at most, in perchlorates, where our DFT code's match a calculation with all the electrons."}, "notes": ["Sites are numbered by element in the order of the structure's list, and are given only where an element's atoms differ by 0.05 e or more.", "A Bader charge is not an oxidation state: in a salt it's usually smaller, and in an alloy it also counts how the atoms share the space.", "Our own script averages the atoms' charges, and gives any maximum of the density on a bond between two like atoms of a non-metal or metalloid to those atoms.", "Electrons between the atoms, as in an electride, count as an atom's unless the density has a maximum there."], "values": {"mean_charges_e": {"Sc": 1.38, "Zr": 0.24, "Rh": -1.86}, "charges_of_unlike_sites_e": {"Zr1": -0.27, "Zr2": 0.75}, "mean_basin_volumes_Å3": {"Sc": 11.8, "Zr": 22.0, "Rh": 24.9}}, "structure": {"cell": {"a": 4.655, "c": 14.889}, "sites": [["Sc", "4e", 0, 0, 0.146], ["Zr", "4c", 0, 0.5, 0], ["Zr", "4e", 0, 0, 0.3591], ["Rh", "4d", 0, 0.5, 0.25]], "relaxed_in": "r²SCAN", "starting_structure": "a calculated one from the Alexandria database"}, "ground_state": {"method": "r²SCAN", "program": "our DFT code", "energy_above_hull_meV_per_atom": 96, "magnetic_order": "none"}, "run_times": {"this_property": ["Our DFT code, r²SCAN single point with Bader charges (8 atoms, 576 k-points): 30 s on 4 vCPUs (Intel Xeon)."]}}